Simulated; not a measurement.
{"material": "amorphous Ge₄₇Te₁₉S₁₈Se₁₆", "family": "selector and phase-change alloys", "design": {"base": "Ge", "second": "Te", "second_percent": 19, "third": "Se", "third_percent": 16, "fourth": "S", "fourth_percent": 18}, "nominal_atomic_percent": {"Ge": 47.0, "S": 18.0, "Se": 16.0, "Te": 19.0}, "method": "One cell of this glass, which learned potentials quenched from the melt and DFT then relaxed. One cell's values scatter about the glass's. The melts were cooled under a load, which was chosen to bring six trial glasses near their measured densities. So fast a quench leaves more disorder than a real glass has, and the composition may really crystallise or unmix. VASP then calculated the cells in r²SCAN+rVV10 at one k-point, without spin. A cell counts as relaxed if no force is over 0.15 eV/Å. A learned potential proposes how the ions follow a strain or a field, and directions in which it slides are pinned. That can leave one cell's modulus a fifth too high. The moduli are Voigt's averages, an upper bound. Neighbours are counted within 0.4 Å of the sum of their covalent radii but not across four-membered rings, and their means are over the atoms. The mean bond length averages each kind of bond's median. The formation energy is from the elements' crystals and molecules, whose runs had their own cutoff and k-meshes, with no correction. The electrons' responses are plain r²SCAN's. The spectrum is of independent electrons on a finer mesh, with the empty bands raised by HSE06's shift. Tauc's line is fitted where α is 100,000 to 400,000 per cm. The index is at 1550 nm, from that spectrum alone. The index leaves out the defects' absorption, below the Tauc gap or under 0.25 eV in r²SCAN. A nearly gapless cell's index can be a fifth from the others'.", "check_against_measurements": {"summary": "Against measurements on chalcogenide films and glasses, this method's mean error, and its root-mean-square error in a change, were: density 3% low and 4% (32 cases, and 1 with no value); Young's modulus 14% low and 20% (32 cases); index 7% high and 11% (18 cases); dielectric constant κ 4% high and 24% (8 cases, and 2 with no value); Tauc gap 22% low and 29% (27 cases). Over amorphous materials of all sorts, they were 1% high and 2% for 50 bond lengths, and 1% high and 13% for 53 coordination numbers. Between like materials the Tauc gap did no better than predicting no change. There were too few cases to judge dielectric constant κ. No formation energy or thermal conductivity was compared.", "properties": {"density": {"bar": "met", "least_change_taken_as_resolved": "10%"}, "Young's modulus": {"bar": "missed, with an error in a change of 20%, against a bar of 13% and 44% for predicting no change", "least_change_taken_as_resolved": "22%"}, "refractive index": {"bar": "missed, with an error in a change of 11%, against a bar of 3.5% and 22% for predicting no change", "least_change_taken_as_resolved": "13%"}, "mean bond length": {"bar": "missed, with an error in a change of 2.7% among films, against a bar of 2% and 22% for predicting no change", "least_change_taken_as_resolved": "4%"}, "mean coordination number": {"bar": "missed, with an error in a change of 13% (15% among films), against a bar of 10% and 69% for predicting no change", "least_change_taken_as_resolved": "17%"}}, "failed": {"Tauc gap, between like materials": "an error in a change of 29%, against a bar of 9% and 24% for predicting no change"}}, "atoms_in_the_cell": {"Ge": 47, "S": 18, "Se": 16, "Te": 19}, "density_g_per_cm3": 4.636, "youngs_modulus_gpa": 26.724, "mean_coordination": 2.94, "mean_bond_length_angstrom": 2.514, "formation_energy_ev_per_atom": -0.092, "static_dielectric_constant": 22.649, "refractive_index": 3.693, "tauc_gap_ev": 0.735, "bulk_modulus_gpa": 20.436, "shear_modulus_gpa": 10.423, "electronic_dielectric_constant": 11.668, "hse06_gap_between_levels_at_gamma_ev": 1.004, "failures": [], "structure_from_the_learned_potential": {"cubic_cell_side_angstrom": 13.978, "positions_angstrom": {"Ge": [[9.403, 8.576, 0.327], [7.747, 7.701, 2.117], [1.007, 10.667, 10.88], [7.226, 0.568, 1.854], [9.554, 1.454, 1.308], [5.141, 10.643, 10.22], [11.67, 8.544, 11.62], [8.643, 2.837, 8.797], [2.131, 9.784, 3.662], [10.636, 9.745, 6.581], [10.934, 13.832, 8.984], [5.702, 5.447, 2.348], [5.275, 4.564, 10.179], [6.563, 0.65, 10.451], [8.044, 5.123, 12.759], [0.408, 9.569, 7.317], [8.681, 10.719, 10.65], [3.572, 4.644, 8.239], [6.326, 9.44, 8.406], [12.607, 6.159, 0.288], [3.738, 4.812, 5.635], [1.076, 6.12, 4.786], [12.05, 13.01, 0.771], [9.865, 5.153, 3.512], [1.263, 13.637, 5.101], [1.959, 12.805, 9.761], [3.294, 2.277, 4.044], [2.672, 12.934, 2.067], [12.242, 1.439, 12.413], [10.97, 2.538, 5.747], [3.18, 9.648, 0.353], [10.77, 3.593, 1.626], [8.824, 11.559, 7.141], [13.651, 9.676, 0.733], [10.795, 10.826, 11.921], [13.148, 2.693, 2.012], [0.355, 8.259, 9.514], [3.198, 7.939, 7.566], [4.324, 3.918, 0.928], [12.181, 6.233, 6.635], [1.409, 5.938, 8.845], [1.089, 2.199, 9.473], [0.72, 13.234, 7.574], [5.698, 2.455, 13.426], [9.409, 12.653, 3.926], [7.967, 9.258, 4.339], [7.25, 2.699, 5.319]], "S": [[10.009, 10.792, 0.055], [10.35, 0.283, 13.466], [6.831, 1.618, 8.34], [9.754, 7.599, 12.302], [1.47, 8.468, 1.615], [2.936, 2.454, 8.203], [0.456, 5.142, 6.91], [13.487, 7.816, 12.854], [3.189, 7.113, 5.285], [9.703, 3.911, 7.172], [5.441, 7.483, 7.912], [1.48, 0.641, 11.041], [7.86, 2.795, 13.092], [7.807, 5.404, 1.45], [3.868, 10.908, 2.334], [2.793, 2.555, 1.762], [9.226, 2.749, 4.074], [8.586, 12.519, 9.249]], "Se": [[5.32, 7.734, 1.776], [11.919, 7.716, 9.443], [8.519, 8.877, 9.162], [6.006, 2.101, 3.194], [11.034, 0.113, 2.889], [10.008, 1.702, 10.349], [9.128, 13.697, 6.015], [7.42, 12.324, 2.689], [5.674, 0.158, 0.091], [10.305, 10.448, 4.084], [4.696, 2.388, 11.229], [12.999, 11.553, 7.417], [13.381, 1.23, 8.033], [13.785, 0.937, 0.46], [3.564, 13.683, 4.423], [12.064, 4.68, 4.689]], "Te": [[4.574, 12.996, 9.172], [6.385, 10.985, 6.309], [5.424, 6.261, 12.181], [6.691, 10.836, 12.286], [6.316, 5.341, 4.949], [1.333, 11.567, 13.44], [0.16, 4.28, 10.59], [9.148, 7.56, 6.005], [12.374, 12.763, 11.145], [0.394, 2.098, 4.43], [0.294, 11.912, 3.33], [11.285, 7.568, 2.017], [0.593, 4.842, 1.377], [13.405, 8.365, 5.149], [2.781, 10.537, 6.77], [2.981, 5.495, 13.359], [7.816, 5.106, 9.767], [3.176, 9.086, 10.758], [11.173, 4.291, 13.066]]}}, "structure_relaxed_by_dft": {"cubic_cell_side_angstrom": 14.011, "positions_angstrom": {"Ge": [[9.61, 8.441, 0.316], [7.857, 7.658, 2.048], [0.952, 10.502, 11.016], [7.247, 0.553, 1.862], [9.615, 1.37, 1.434], [5.11, 10.708, 10.327], [11.762, 8.724, 11.561], [8.608, 2.819, 8.846], [2.267, 9.851, 3.56], [10.695, 9.711, 6.56], [11.046, 13.84, 8.987], [5.704, 5.406, 2.343], [5.222, 4.58, 10.363], [6.553, 0.607, 10.519], [8.052, 5.078, 12.934], [0.355, 9.637, 7.087], [8.638, 10.799, 10.691], [3.549, 4.756, 8.407], [6.27, 9.463, 8.507], [12.79, 6.155, 13.717], [3.833, 4.79, 5.764], [1.112, 5.976, 4.817], [12.079, 13.001, 0.689], [9.969, 5.194, 3.463], [1.366, 13.707, 5.138], [1.924, 12.788, 9.828], [3.41, 2.266, 4.015], [2.716, 12.999, 2.038], [12.136, 1.56, 12.492], [10.936, 2.567, 5.846], [3.303, 9.857, 0.291], [10.845, 3.537, 1.704], [8.853, 11.508, 7.195], [13.775, 9.927, 0.623], [10.726, 10.873, 11.95], [13.238, 2.718, 2.052], [0.312, 8.455, 9.319], [3.162, 7.939, 7.529], [4.232, 3.865, 0.936], [12.299, 6.355, 6.591], [1.365, 6.05, 8.992], [0.998, 2.247, 9.546], [0.738, 13.291, 7.582], [5.632, 2.45, 13.47], [9.378, 12.568, 3.933], [7.861, 9.098, 4.345], [7.288, 2.741, 5.355]], "S": [[9.973, 10.719, 0.078], [10.312, 0.262, 13.542], [6.825, 1.57, 8.388], [10.018, 7.503, 12.308], [1.565, 8.626, 1.454], [2.818, 2.58, 8.252], [0.426, 5.193, 7.032], [13.779, 8.537, 12.588], [3.196, 7.032, 5.261], [9.526, 3.933, 7.156], [5.405, 7.498, 7.973], [1.419, 0.645, 11.056], [7.794, 2.753, 13.152], [7.849, 5.312, 1.524], [4.002, 11.044, 2.336], [2.845, 2.347, 1.744], [9.261, 2.762, 4.113], [8.602, 12.569, 9.263]], "Se": [[5.404, 7.703, 1.689], [11.916, 7.921, 9.345], [8.466, 8.913, 9.263], [6.084, 2.168, 3.167], [11.064, 13.964, 2.93], [10.139, 1.75, 10.284], [9.066, 13.641, 6.001], [7.361, 12.336, 2.725], [5.639, 0.14, 0.136], [10.162, 10.326, 4.062], [4.636, 2.33, 11.264], [12.999, 11.643, 7.231], [13.37, 1.244, 8.062], [13.775, 0.973, 0.474], [3.679, 13.792, 4.541], [12.107, 4.664, 4.766]], "Te": [[4.567, 13.036, 9.196], [6.386, 10.964, 6.378], [5.399, 6.195, 12.411], [6.683, 10.928, 12.376], [6.362, 5.406, 4.969], [1.561, 11.889, 13.499], [13.96, 4.309, 10.642], [9.182, 7.547, 6.077], [12.379, 12.744, 11.232], [0.438, 2.116, 4.48], [0.359, 11.974, 3.432], [11.561, 7.406, 1.81], [0.534, 4.933, 1.436], [13.519, 8.311, 4.905], [2.81, 10.547, 6.761], [2.756, 5.386, 13.471], [7.772, 5.033, 9.896], [3.228, 9.053, 10.887], [10.982, 4.062, 13.19]]}}, "run_times": ["melt and quench on a learned NEP in LAMMPS, and an anneal on PET-MAD-S 1.6, 6 runs (100 atoms): 788 to 903 s each on 4 vCPUs (AMD EPYC, Intel Xeon).", "r²SCAN+rVV10 relaxation in VASP, 6 runs (100 atoms): 446 to 1,576 s each on 16 vCPUs (AMD EPYC, Intel Xeon).", "r²SCAN response to a field in VASP, 4 runs (100 atoms): 1,333 to 2,903 s each on 16 vCPUs (AMD EPYC, Intel Xeon).", "r²SCAN+rVV10 force constants in VASP, 4 runs (100 atoms): 465 to 652 s each on 16 vCPUs (AMD EPYC, Intel Xeon).", "r²SCAN+rVV10 elastic constants in VASP, 6 runs (100 atoms): 697 to 1,370 s each on 16 vCPUs (AMD EPYC, Intel Xeon).", "HSE06 levels in VASP, 4 runs (100 atoms): 116 to 204 s each on 16 vCPUs (AMD EPYC, Intel Xeon).", "r²SCAN optical spectrum in VASP, 4 runs (100 atoms): 331 to 640 s each on 16 vCPUs (AMD EPYC, Intel Xeon)."]}